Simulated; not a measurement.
{"film": "amorphous In–Zn oxide (In:Zn = 1:5)", "defect": "one added H", "series": "Added H atoms in amorphous In–Zn oxide (In:Zn = 1:5), from site to site", "method": "Plane-wave PAW DFT in our DFT code, at the one k-point (¼, ¼, ¼) and at the film's own fixed lattice. r²SCAN found the structures, with the middle of a smooth cutoff at 330 eV in the searches and then at 540 eV. HSE06, DD-PBE0 and HISS are single points at those structures, at 510 eV. DD-PBE0 has 1/ε∞ = 0.253 of exact exchange, by the film's calculated ε∞, and HISS is a double range-separated hybrid. An even number of electrons was relaxed without spin, and then tested for a lower magnetic state in r²SCAN, but in the hybrids only at saddles with a narrow gap. \"HSE06, relaxed\" is no single point, but has each structure converged again in HSE06. At each charge DFT relaxed starting structures about the site, and for a full shell that stayed there a learned potential proposed more. The lowest form at the site was taken, which needn't be the lowest in the cell. Where hops were searched, it then settled, step by step, into any lower minimum that it reaches with its electrons kept, either over less than 0.2 eV or, if that minimum is no hop away, by a way no higher than its lowest hop. Values are for the settled form unless they say otherwise. H was searched throughout one sphere, of radius 3.5 Å about an O, so its forms lie at different places. At +1 it's a hydroxyl. At −1 it was searched as H⁻ on metal, and separately as a hydroxyl beside two electrons that metals trap within 4.2 Å of the H, and a level takes the lower of those in each method unless it says otherwise. That second search mostly began by drawing two metals together as the O between them made way. It had no learned potential, hops or settling, so how fast its form arises is unknown, and charge 0 wasn't started from it. A hop moves an O or H by over 1.5 Å to another site, or changes what an H is bonded to. It keeps any trapped electrons at every minimum and saddle on its way, and in r²SCAN has a barrier back of at least 0.15 eV. Its barrier is r²SCAN's highest saddle over the start, with no zero-point energy or correction for images. Where it has several, those within 0.1 eV of that one were tested too, and some lower ones, as where its prefactor is large. Its rate adds the waiting time over any of them that lengthens the wait by a quarter or more in some method. An untested one may still be the slowest. A rate is along that one way, and counts no time in any minimum but the start. A hop's end may fall further. A single hop may be undone, so these aren't the activation energies of diffusion. Climbing-image nudged elastic bands (NEBs) ran towards the likeliest neighbouring minima. A saddle was sought at each hump, and any that converged was relaxed down both sides, until saddles, or NEBs with no hump, joined the two ends, or a few rounds had run. The lowest hops found are given, with each sort of end in turn. Rates are from harmonic transition-state theory with quantum modes and no thermal expansion, times Skodje and Truhlar's tunnelling factor for a parabolic barrier. A prefactor is one saddle's rate divided by exp(−barrier/kT), so it includes the zero-point energy, which the barrier leaves out. Every method's rate has r²SCAN's prefactor, in which any other mode within 15 cm⁻¹ of zero counts as 15. The modes are the whole cell's, at the lower cutoff. Structures and charges are r²SCAN's. In, Ga and Zn count as bonded to O within 2.65, 2.35 and 2.5 Å, and to H within 2.45, 2.2 and 2.25. A bond to O is broken or made if it passes that by 0.15 Å on both sides. Coordinates are in Å from the O, the vacant site, the H or the middle of two H.", "film's_making": "The film is modelled by 6 cubic, periodic and stoichiometric cells of 150 atoms, with no surface and no hydrogen of their own. A learned potential cooled each from a melt, at 30 K/ps from 1,900 to 700 K, at no pressure. Most compositions were cooled more slowly, but those like this one then tend to crystallise. 2 more of this film's cells were dropped for beginning to crystallise. r²SCAN relaxed the cells to zero pressure, though a cube keeps a shear stress of about 1 GPa, and aged them: it put a vacancy (neutral, and +2) or a proton at each O, or a hydride beside each metal atom, relaxed, undid that and relaxed again, and kept any form that was over 0.04 eV lower with no O–O or metal–metal bond. A wider search can still find lower ones. A sputtered or ALD film isn't made so, and its structure may differ.", "known_errors": "At 34 sites r²SCAN's search was repeated with twice the effort and another seed. Of their 50 lowest barriers, 37 stayed within 0.05 eV. The rest moved by a median of 24%, and three several-fold, mostly as the defect began in another form. At the full cutoff and with opposite finite differences, 12 hops' r²SCAN prefactors moved by 0.08 of a decade (root mean square; 20%), but the harmonic approximation itself wasn't tested. Converged again in cells eight times as large, in r²SCAN at the lower cutoff, 61 barriers moved by 0.10 eV (root mean square; 12% of their mean), and most where the defect rearranges the film widely. Nine more had saddles whose filled level lay over r²SCAN's conduction edge or within 0.3 eV of it, and at least four of those ionised. Even with their electrons kept at the defect, the nine fell by 25% on average (17% in HSE06 at those structures), and two by over 75%. At the same structures, 31 r²SCAN barriers differed in VASP by 0.05 eV (root mean square; 6%). Against the RPA at the same structures, 36 barriers of defects with H were on average 12% lower in r²SCAN, and 7 to 8% in HSE06 and DD-PBE0, while HISS's scattered by 12%. For 24 of bare vacancies, the root mean square difference was 5% in HSE06 and DD-PBE0, 10% in r²SCAN and 14% in HISS. ", "lab_check": "We found no measurement of single hops in a film, or of H⁻'s, so only H⁺'s long-range diffusion was tested. For H⁺ in crystalline In₂O₃, HSE06's diffusivity at 450 °C was 6 times the measured one, within our bar of 30 times, but its activation energy was 44% (0.21 eV) too high, which misses our bar of 25%. In amorphous InGaZnO₄, HSE06's diffusivity (a geometric mean of eight cells) was off from four measured ones by a factor of 12 (from the logarithms' root mean square), within the bar of 30, being about 12 times too low at 100 °C and 19 times too high at 400. Its activation energy was 54% (0.44 eV) over the slope through those four, which misses the bar of 25%, and the other methods' were 46 to 68% over. The search was widened after the first comparison, in which HSE06 had a factor of 14 and 61%. The four are from one study, by way of a later paper's figure, of films rich in H whose ratio we took to be 1:1:1, and don't lie on one line: deuterium's slope up to 200 °C is 0.89 eV, and H's from 300 °C is 1.29. In crystalline ZnO, where we set no bar as measured slopes disagree, HSE06's diffusivity at 300 °C was about 85 times two measured ones, which traps may lower. Models of films' anneals and transistors' drift that were built on like calculations have missed their tests against measurements.", "cell": {"atoms": "In12 Zn60 O78", "side_Å": 12.22, "film's_density_g/cm³": 5.92}, "site": "cell 6, site 72, an O that was chosen at random, apart from its cell's others", "charges": [{"charge": "+1", "start": {"hydrogen_is": "a hydroxyl", "hydrogen": [{"nearest_O_Å": 0.989, "next_O_Å": 1.72, "between_those_O_Å": 2.7, "nearest_O's_metals": "Zn at 2.04 Å (4 O), Zn at 2.06 Å (4 O), In at 2.47 Å (6 O)", "Bader_charge_e": 0.59}]}, "search": "14 relaxations at neighbouring places, 24 NEBs and 37 saddles", "hops": [{"hop": "the proton moves to another O", "saddles_on_the_way": 2, "H_moves_Å": [2.74], "film's_change": {"furthest_move": "Zn by 0.82 Å", "move_over_0.5_Å": "1 Zn and 1 In", "bonds_made": "2 Zn–O"}, "saddle": {"its_unstable_mode_moves_most": "H", "hydrogen": [{"nearest_O_Å": 1.221, "next_O_Å": 1.25, "between_those_O_Å": 2.47, "nearest_O's_metals": "Zn at 2.01 Å (4 O), In at 2.10 Å (5 O)", "Bader_charge_e": 0.59}], "atoms_within_3.5_Å_of_the_moving_H_xyz": "H 0.00 0.00 0.00; O -0.92 -0.60 -0.54; O 1.00 0.56 0.50; Zn -0.34 2.05 0.37; In 0.29 -2.25 -0.04; Zn 2.62 -0.10 -0.67; Zn -2.74 -0.08 0.14; O 0.20 -2.15 2.11; O 2.06 -1.92 -1.11; O -2.41 1.85 0.15; O 1.96 0.87 -2.26; In 0.10 0.60 -3.11; Zn 2.66 1.10 1.65; O -0.52 2.40 2.29; O -2.70 -0.52 2.13; O 0.75 3.34 -0.64", "imaginary_wavenumber_cm⁻¹": 1069}, "end": {"hydrogen_is": "a hydroxyl", "hydrogen": [{"nearest_O_Å": 0.969, "next_O_Å": 2.45, "between_those_O_Å": 2.89, "nearest_O's_metals": "Zn at 2.04 Å (4 O), In at 2.20 Å (6 O), In at 2.40 Å (6 O)", "Bader_charge_e": 0.54}]}, "end_over_the_start_eV": {"r²SCAN": 0.51, "HSE06": 0.5, "DD-PBE0": 0.5, "HISS": 0.48, "HSE06, relaxed": 0.51}, "barrier_eV": {"r²SCAN": 1.02, "HSE06": 1.0, "DD-PBE0": 1.01, "HISS": 0.98, "HSE06, relaxed": 1.01}, "barrier's_range_across_methods": {"eV": 0.04, "percent_of_their_mean": 4}, "zero-point_change_eV": -0.12, "rates": {"100 °C": {"prefactor_THz": 360.0, "log10_of_the_rate_per_second": {"r²SCAN": 0.8, "HSE06": 1.1, "DD-PBE0": 1.0, "HISS": 1.3, "HSE06, relaxed": 0.9}, "range_in_decades": 0.6, "H's_rate_over_D's": 6.3}, "250 °C": {"prefactor_THz": 87.0, "log10_of_the_rate_per_second": {"r²SCAN": 4.1, "HSE06": 4.3, "DD-PBE0": 4.2, "HISS": 4.5, "HSE06, relaxed": 4.2}, "range_in_decades": 0.4, "H's_rate_over_D's": 3.4}, "400 °C": {"prefactor_THz": 44.0, "log10_of_the_rate_per_second": {"r²SCAN": 6.0, "HSE06": 6.2, "DD-PBE0": 6.1, "HISS": 6.3, "HSE06, relaxed": 6.1}, "range_in_decades": 0.3, "H's_rate_over_D's": 2.6}}}, {"hop": "the proton moves to another O", "saddles_on_the_way": 3, "H_moves_Å": [3.93], "film's_change": {"furthest_move": "Zn by 0.77 Å", "move_over_0.5_Å": "2 Zn and 2 O", "bonds_broken": "1 In–O and 1 Zn–O", "bonds_made": "2 Zn–O"}, "saddle": {"its_unstable_mode_moves_most": "H", "hydrogen": [{"nearest_O_Å": 0.976, "next_O_Å": 1.98, "between_those_O_Å": 2.8, "nearest_O's_metals": "Zn at 1.99 Å (4 O), Zn at 2.01 Å (5 O), Zn at 2.09 Å (4 O)", "Bader_charge_e": 0.57}], "atoms_within_3.5_Å_of_the_moving_H_xyz": "H 0.00 0.00 0.00; O 0.23 0.15 0.94; O -1.59 -0.44 -1.10; Zn 0.78 -1.10 -1.72; Zn -0.16 2.11 0.93; Zn -1.09 -1.12 1.74; O 1.59 0.73 -1.91; Zn 1.72 -0.43 2.28; O -2.04 2.07 0.42; Zn -3.03 0.38 0.00; O 2.14 -2.06 -0.73; O 1.53 2.78 0.36; Zn -1.94 -2.35 -1.00; Zn 2.87 1.54 -0.64; O 0.52 -1.97 2.63; O -1.87 -2.77 0.97; O -0.27 -2.86 -1.97", "imaginary_wavenumber_cm⁻¹": 102}, "end": {"hydrogen_is": "a hydroxyl", "hydrogen": [{"nearest_O_Å": 0.971, "next_O_Å": 2.07, "between_those_O_Å": 2.96, "nearest_O's_metals": "Zn at 2.02 Å (4 O), Zn at 2.02 Å (4 O), Zn at 2.02 Å (4 O)", "Bader_charge_e": 0.57}]}, "end_over_the_start_eV": {"r²SCAN": 0.36, "HSE06": 0.38, "DD-PBE0": 0.38, "HISS": 0.39, "HSE06, relaxed": 0.4}, "barrier_eV": {"r²SCAN": 1.09, "HSE06": 1.11, "DD-PBE0": 1.12, "HISS": 1.24, "HSE06, relaxed": 1.13}, "barrier's_range_across_methods": {"eV": 0.15, "percent_of_their_mean": 13}, "zero-point_change_eV": -0.07, "rates": {"100 °C": {"prefactor_THz": 110.0, "log10_of_the_rate_per_second": {"r²SCAN": -0.6, "HSE06": -1.0, "DD-PBE0": -1.1, "HISS": -2.6, "HSE06, relaxed": -1.3}, "range_in_decades": 2.0, "H's_rate_over_D's": 1.2}, "250 °C": {"prefactor_THz": 90.0, "log10_of_the_rate_per_second": {"r²SCAN": 3.5, "HSE06": 3.2, "DD-PBE0": 3.1, "HISS": 2.1, "HSE06, relaxed": 3.0}, "range_in_decades": 1.4, "H's_rate_over_D's": 1.1}, "400 °C": {"prefactor_THz": 83.0, "log10_of_the_rate_per_second": {"r²SCAN": 5.8, "HSE06": 5.6, "DD-PBE0": 5.5, "HISS": 4.7, "HSE06, relaxed": 5.4}, "range_in_decades": 1.1, "H's_rate_over_D's": 1.1}}}, {"hop": "the proton moves to another O", "saddles_on_the_way": 3, "H_moves_Å": [4.72], "film's_change": {"furthest_move": "Zn by 0.77 Å", "move_over_0.5_Å": "2 Zn and 1 In", "bonds_broken": "1 Zn–O", "bonds_made": "2 Zn–O"}, "saddle": {"its_unstable_mode_moves_most": "H", "hydrogen": [{"nearest_O_Å": 1.199, "next_O_Å": 1.27, "between_those_O_Å": 2.39, "nearest_O's_metals": "Zn at 1.97 Å (4 O), Zn at 2.06 Å (4 O), In at 2.17 Å (5 O), Zn at 2.29 Å (5 O)", "Bader_charge_e": 0.6}], "atoms_within_3.5_Å_of_the_moving_H_xyz": "H 0.00 0.00 0.00; O 0.08 0.74 0.94; O 0.32 -1.07 -0.60; In 1.74 -0.66 1.01; Zn -1.59 -1.61 -0.46; O -2.37 0.22 -0.60; Zn -1.61 1.99 0.02; Zn 1.22 2.43 0.62; O -0.05 2.88 -0.79; O 1.58 0.94 -2.36; In 0.77 -1.08 -2.77; Zn -0.59 1.54 2.61; O 2.83 1.13 0.65; Zn 0.10 2.19 -2.66; O -2.08 -2.52 1.17", "imaginary_wavenumber_cm⁻¹": 1091}, "end": {"hydrogen_is": "a hydroxyl", "hydrogen": [{"nearest_O_Å": 0.978, "next_O_Å": 1.91, "between_those_O_Å": 2.86, "nearest_O's_metals": "Zn at 1.98 Å (4 O), In at 2.11 Å (5 O), Zn at 2.15 Å (4 O)", "Bader_charge_e": 0.59}]}, "end_over_the_start_eV": {"r²SCAN": 0.71, "HSE06": 0.73, "DD-PBE0": 0.73, "HISS": 0.76, "HSE06, relaxed": 0.75}, "barrier_eV": {"r²SCAN": 1.29, "HSE06": 1.31, "DD-PBE0": 1.32, "HISS": 1.4, "HSE06, relaxed": 1.33}, "barrier's_range_across_methods": {"eV": 0.11, "percent_of_their_mean": 9}, "zero-point_change_eV": -0.14, "rates": {"100 °C": {"prefactor_THz": 2100.0, "log10_of_the_rate_per_second": {"r²SCAN": -2.1, "HSE06": -2.4, "DD-PBE0": -2.5, "HISS": -3.6, "HSE06, relaxed": -2.6}, "range_in_decades": 1.5, "H's_rate_over_D's": 5.9}, "250 °C": {"prefactor_THz": 490.0, "log10_of_the_rate_per_second": {"r²SCAN": 2.3, "HSE06": 2.0, "DD-PBE0": 2.0, "HISS": 1.2, "HSE06, relaxed": 1.9}, "range_in_decades": 1.1, "H's_rate_over_D's": 3.2}, "400 °C": {"prefactor_THz": 250.0, "log10_of_the_rate_per_second": {"r²SCAN": 4.8, "HSE06": 4.6, "DD-PBE0": 4.5, "HISS": 3.9, "HSE06, relaxed": 4.4}, "range_in_decades": 0.8, "H's_rate_over_D's": 2.5}}}]}, {"charge": "−1", "start": {"hydrogen_is": "H on metal", "hydrogen": [{"nearest_O_Å": 2.393, "its_metals": "Zn at 1.71 Å (4 O), In at 1.90 Å (4 O)", "Bader_charge_e": -0.43}]}, "search": "22 relaxations at neighbouring places, 14 NEBs and 19 saddles", "ionising": "It can give electrons to the conduction band, as it becomes a hydroxyl. In r²SCAN the lowest such way found has its top 0.52 eV over the start. That is only an upper bound, and has no rate, since the band lies well over its true edge at this k-point. That way is lower than any hop that was found at this charge, so in r²SCAN it would probably ionise first.", "hops": [{"hop": "H moves among the metals", "saddles_on_the_way": 1, "H_moves_Å": [3.78], "film's_change": {"furthest_move": "Zn by 1.02 Å", "move_over_0.5_Å": "1 Zn and 1 O", "bonds_broken": "2 Zn–O", "bonds_made": "3 Zn–O"}, "saddle": {"its_unstable_mode_moves_most": "H", "hydrogen": [{"nearest_O_Å": 2.1, "its_metals": "Zn at 1.56 Å (3 O), Zn at 2.11 Å (4 O), Zn at 2.13 Å (4 O)", "Bader_charge_e": -0.35}], "atoms_within_3.5_Å_of_the_moving_H_xyz": "H 0.00 0.00 0.00; Zn 1.23 -0.75 0.59; O -1.90 -0.69 0.56; Zn 0.69 1.43 -1.39; Zn -1.65 -0.26 -1.31; O 2.20 0.92 -0.35; O 0.03 -0.23 -2.46; O -1.20 1.80 -1.42; O 0.76 -0.18 2.52; Zn 0.26 1.61 2.20; Zn -1.41 2.67 0.27; Zn -1.71 -2.55 0.58; O -0.14 -3.25 -0.28; O -1.65 1.89 2.10; O 2.46 -2.12 0.94; Zn -2.88 0.32 1.77; Zn -0.66 -1.34 3.12", "imaginary_wavenumber_cm⁻¹": 116}, "end": {"hydrogen_is": "H on metal", "hydrogen": [{"nearest_O_Å": 2.338, "its_metals": "Zn at 1.70 Å (4 O), Zn at 1.72 Å (3 O), Zn at 1.84 Å (4 O)", "Bader_charge_e": -0.46}]}, "end_over_the_start_eV": {"r²SCAN": 0.16, "HSE06": 0.18, "DD-PBE0": 0.2, "HISS": 0.32, "HSE06, relaxed": 0.18}, "barrier_eV": {"r²SCAN": 0.91, "HSE06": 1.0, "DD-PBE0": 1.01, "HISS": 1.05, "HSE06, relaxed": 1.0}, "barrier's_range_across_methods": {"eV": 0.14, "percent_of_their_mean": 14}, "zero-point_change_eV": -0.01, "rates": {"100 °C": {"prefactor_THz": 24.0, "log10_of_the_rate_per_second": {"HSE06": -0.2, "DD-PBE0": -0.2, "HISS": -0.8, "HSE06, relaxed": -0.1}, "range_in_decades": 0.7, "H's_rate_over_D's": 1.1}, "250 °C": {"prefactor_THz": 27.0, "log10_of_the_rate_per_second": {"HSE06": 3.8, "DD-PBE0": 3.7, "HISS": 3.3, "HSE06, relaxed": 3.8}, "range_in_decades": 0.5, "H's_rate_over_D's": 1.1}, "400 °C": {"prefactor_THz": 28.0, "log10_of_the_rate_per_second": {"HSE06": 5.9, "DD-PBE0": 5.9, "HISS": 5.6, "HSE06, relaxed": 6.0}, "range_in_decades": 0.4, "H's_rate_over_D's": 1.1}}, "notes": ["At the saddle, in r²SCAN, the highest filled level lies over the conduction edge or within 0.3 eV of it, so in a larger cell the band may take its electrons.", "At the end, in r²SCAN, the highest filled level lies over the conduction edge or within 0.3 eV of it, so in a larger cell the band may take its electrons."]}, {"hop": "H moves among the metals", "saddles_on_the_way": 1, "H_moves_Å": [3.73], "film's_change": {"furthest_move": "O by 1.26 Å", "move_over_0.5_Å": "3 O and 1 In", "bonds_broken": "2 Zn–O", "bonds_made": "2 Zn–O"}, "saddle": {"its_unstable_mode_moves_most": "H", "hydrogen": [{"nearest_O_Å": 1.924, "its_metals": "In at 1.74 Å (4 O), In at 2.09 Å (6 O)", "Bader_charge_e": -0.32}], "atoms_within_3.5_Å_of_the_moving_H_xyz": "H 0.00 0.00 0.00; In 1.66 0.43 -0.33; O -1.84 -0.56 0.11; In -0.34 -2.04 0.30; O 0.53 2.24 0.14; O 1.58 -1.69 -0.82; O 0.19 -1.16 2.28; Zn -1.88 -0.13 -1.78; Zn -1.24 2.14 1.12; Zn 0.13 2.46 -1.76; O -0.40 -0.72 -2.99; O 1.75 1.30 -2.26; O -1.72 1.84 -2.18; Zn -1.32 -0.31 3.07; Zn 1.17 -1.92 -2.66; O -0.86 1.60 2.98", "imaginary_wavenumber_cm⁻¹": 232}, "end": {"hydrogen_is": "H on metal", "hydrogen": [{"nearest_O_Å": 2.256, "its_metals": "Zn at 1.62 Å (3 O), Zn at 1.71 Å (4 O), In at 2.01 Å (4 O)", "Bader_charge_e": -0.44}]}, "end_over_the_start_eV": {"r²SCAN": 0.46, "HSE06": 0.51, "DD-PBE0": 0.52, "HISS": 0.69, "HSE06, relaxed": 0.51}, "barrier_eV": {"r²SCAN": 1.05, "HSE06": 1.05, "DD-PBE0": 1.06, "HISS": 1.14, "HSE06, relaxed": 1.05}, "barrier's_range_across_methods": {"eV": 0.09, "percent_of_their_mean": 8}, "zero-point_change_eV": -0.03, "rates": {"100 °C": {"prefactor_THz": 16.0, "log10_of_the_rate_per_second": {"HSE06": -1.0, "DD-PBE0": -1.1, "HISS": -2.2, "HSE06, relaxed": -1.0}, "range_in_decades": 1.2, "H's_rate_over_D's": 1.2}, "250 °C": {"prefactor_THz": 15.0, "log10_of_the_rate_per_second": {"HSE06": 3.1, "DD-PBE0": 3.0, "HISS": 2.2, "HSE06, relaxed": 3.0}, "range_in_decades": 0.9, "H's_rate_over_D's": 1.2}, "400 °C": {"prefactor_THz": 15.0, "log10_of_the_rate_per_second": {"HSE06": 5.3, "DD-PBE0": 5.3, "HISS": 4.6, "HSE06, relaxed": 5.3}, "range_in_decades": 0.7, "H's_rate_over_D's": 1.2}}, "notes": ["At the saddle, in r²SCAN, the highest filled level lies over the conduction edge or within 0.3 eV of it, so in a larger cell the band may take its electrons."]}]}], "note_on_the_runs": "A run of rough relaxations has up to four, with the time of all and the steps of the longest.", "run_times": ["rough r²SCAN relaxations of a search, in our DFT code, 10 runs (151 atoms): 68 to 322 s each on 8 vCPUs (AMD EPYC).", "rough r²SCAN bands, with their saddles and descents, in our DFT code, 38 runs (151 atoms): 123 to 1,331 s each on 8 vCPUs (AMD EPYC).", "r²SCAN saddle search and single point, in our DFT code, 6 runs (151 atoms): 179 to 395 s each on 8 vCPUs (AMD EPYC, Intel Xeon).", "single points in HSE06, DD-PBE0, HISS, with the search for lower states, in our DFT code, 10 runs (151 atoms): 431 to 2,098 s each on 16 vCPUs (AMD EPYC, Intel Xeon).", "HSE06 saddle search and single point, in our DFT code, 5 runs (151 atoms): 409 to 1,222 s each on 16 vCPUs (AMD EPYC, Intel Xeon).", "r²SCAN relaxation and single point, in our DFT code, 5 runs (151 atoms): 135 to 293 s each on 8 vCPUs (AMD EPYC, Intel Xeon).", "HSE06 relaxation and single point, in our DFT code, 5 runs (151 atoms): 285 to 569 s each on 16 vCPUs (AMD EPYC, Intel Xeon).", "the whole cell's rough r²SCAN force constants, by finite differences, in our DFT code, 7 runs (151 atoms): 8,381 to 17,726 s each on 4 vCPUs (AMD EPYC, Intel Xeon)."]}